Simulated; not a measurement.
{"formula": "Sr4AsI5", "space_group": "C2/m", "property": "refractive index and optical absorption", "method": {"name": "r²SCAN+rVV10 by independent particles, moved to HSE06's gap, without excitons, local fields, phonons or spin–orbit coupling", "program": "dft", "known_error": "In our tests on 54 crystals with direct gaps over 1.2 eV, it missed the refractive index measured below the gap by 3% on average, while Abbe numbers were about a quarter too high, and absorption near the edge was often only half the measured."}, "notes": ["If p, d or f levels of I form a band edge, spin–orbit coupling mixes them, which can brighten a weak or forbidden transition, though not one that parity forbids, and can shrink the spread between polarisations.", "The onsets share the error of HSE06's gap. In our tests on 150 semiconductors to which it gave 1 to 4 eV, HSE06 missed the measured gap by 0.3 eV on average, and was up to about 1 eV too narrow in ionic ones.", "Coordinates of k are in the reciprocal axes of the conventional cell.", "The remaining notes are on the crystal's structure and ground state.", "The gap of a halide in r²SCAN+rVV10 is typically 25 to 35% too narrow, by our tests."], "values": {"refractive_index_at_long_wavelengths": 2.05, "electronic_permittivity": 4.2, "refractive_index_at_589_nm": 2.17, "refractive_index_at_589_nm_by_polarisation": {"nearly perpendicular to the ab plane": 2.15, "at 3° from a": 2.17, "along b": 2.19}, "birefringence_at_long_wavelengths": 0.019, "birefringence_at_589_nm": 0.046, "abbe_number": null, "onset_of_direct_absorption_at_1_per_μm_eV": 2.66, "onset_above_band_gap_eV": 0.05, "onset_of_direct_absorption_at_10_per_μm_eV": 3.32, "direct_absorption_at_589_nm_per_μm": 0, "efficiency_of_an_ideal_solar_cell_0.5_μm_thick_by_direct_absorption_percent": 9.0}, "structure": {"cell": {"a": 20.188, "b": 4.631, "c": 9.093, "beta": 104.93}, "sites": [["Sr", "4i", 0.1575, 0, 0.0935], ["Sr", "4i", 0.4973, 0, 0.7695], ["As", "2a", 0, 0, 0], ["I", "2c", 0, 0, 0.5], ["I", "4i", 0.3308, 0, 0.1638], ["I", "4i", 0.329, 0, 0.6499]], "relaxed_in": "r²SCAN+rVV10", "starting_structure": "a calculated one from the Alexandria database"}, "ground_state": {"method": "r²SCAN+rVV10", "program": "dft", "energy_above_hull_meV_per_atom": 11, "magnetic_order": "none"}, "notes_on_the_results": {"notes": ["Every transition is moved up by 0.42 eV, which makes the least direct gap 2.63 eV, as in HSE06. The band gap in HSE06 is 2.61 eV, and without phonons nothing is absorbed between the two.", "The transition across r²SCAN+rVV10's least direct gap, at the zone-boundary point k = (1, 0, 0), is weak: its Kane energy 2|p|²/m is 0.79 eV, as a mean over polarisations. The first transition at that point whose mean Kane energy is 1 eV or more lies 1.58 eV higher.", "Some polarisation reaches 1 per μm at 2.63 eV, and at 2.92 eV all of them do, a spread of 0.29 eV. The first polarisation lies along b and the last perpendicular to the bc plane, 90° apart.", "Up to 10 eV, the mean ε₂, smoothed by 0.1 eV, has peaks of 2.5 at 3.8 eV and 6.2 at 7.8 eV.", "The mean index rises by 0.1370 from 656 to 486 nm, for an Abbe number of 8.6, which doesn't count, since the crystal absorbs at or near those wavelengths.", "Sunlight (AM1.5G) offers 5.0 mA/cm² above the band gap of 2.61 eV, of which a film 500 nm thick on a mirror, with no reflection at its front, absorbs 4.2. With only the radiative loss of a perfect absorber with that gap, a film's efficiency would be 9.0%."]}, "run_times": {"this_property": ["HSE06 single point with band energies (10 atoms, 30 k-points, bands at 6 k-points): 41 s on 16 vCPUs (Intel Xeon).", "r²SCAN+rVV10 single point with independent-particle optics (10 atoms, 36 k-points, 159 bands, k·p interpolation between the k-points): 65 s on 4 vCPUs (Intel Xeon).", "r²SCAN+rVV10 single point with independent-particle optics (10 atoms, 36 k-points, 1 k-point for the optics, 43 empty bands): 39 s on 4 vCPUs (Intel Xeon).", "Together these used 18 vCPU-minutes."]}}